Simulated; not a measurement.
{"formula": "La2IrZn", "space_group": "Amm2", "property": "relaxed structure and formation energy", "method": {"name": "r²SCAN", "program": "dft", "known_error": "On alloys and other crystals with few anions or none in our tests, it missed measured formation enthalpies by 0.05 eV per atom and volumes by 1.5% on average. Its competing phases and elements may have used any of our builds. Put on one zero, their energies agreed within 0.13 meV per atom in nine of ten, but about one magnetic run in fifty ended in another state."}, "notes": ["A learned potential took the relaxation's first steps, and DFT finished it. No distortion of lower symmetry was looked for, except any that an order of spins or orbitals brings, so the crystal may be unstable against one.", "The values with spin–orbit coupling rest on a further run, with no atom moved. All the others leave it out.", "The hull is built from a list of measured and predicted phases of these elements, in the same method. Most of those were relaxed by a learned potential and then loosely by DFT, which in a few left the potential's cell as it was.", "In our tests the cohesive energies of 22 transition metals missed by 0.4 eV per atom on average, and a compound carries its elements' errors in proportion.", "The states at the Fermi level are averaged over about 0.1 eV.", "A label such as La1 counts that element's sites, in the structure's order.", "The formation energy is relative to double hcp La, fcc Ir and hcp Zn."], "caution": "Some of these results are doubtful; see the notes after them.", "structure": {"cell": {"a": 4.519, "b": 4.103, "c": 11.123}, "sites": [["La", "2a", 0, 0, 0], ["La", "2b", 0.5, 0, 0.2716], ["Ir", "2a", 0, 0, 0.6951], ["Zn", "2b", 0.5, 0, 0.5672]], "relaxed_in": "r²SCAN", "before_relaxation": {"source": "a calculated one from the Alexandria database", "space_group": "Amm2", "cell": {"a": 4.522, "b": 4.113, "c": 11.128}, "sites": [["La", "2a", 0, 0, 0], ["La", "2b", 0.5, 0, 0.2732], ["Ir", "2a", 0, 0, 0.7018], ["Zn", "2b", 0.5, 0, 0.5674]]}}, "values": {"formation_energy_eV_per_atom": -0.566, "energy_above_hull_meV_per_atom": 52, "cohesive_energy_eV_per_atom": 4.68, "band_gap_eV": 0.0, "states_at_fermi_level_per_eV_per_atom": 0.73, "unenhanced_sommerfeld_coefficient_mJ_per_K2_per_mol_of_atoms": 1.72, "density_g_per_cm3": 8.62, "volume_Å3_per_atom": 25.78, "magnetic_order": "none", "formation_energy_with_spin_orbit_eV_per_atom": -0.557, "band_gap_with_spin_orbit_eV": 0.0, "states_at_fermi_level_with_spin_orbit_per_eV_per_atom": 0.75, "dimensions_of_bonding": 3, "is_polar": true, "nearest_neighbours_Å": {"Ir–Zn": 2.67, "La–Ir": 2.99, "La–Zn": 3.06}, "neighbours": {"La1": "3 Ir (2 at 2.99 and 1 at 3.39 Å), 4 Zn at 3.14 Å and 6 La (2 at 3.77 and 4 at 3.97 Å)", "La2": "3 Zn (2 at 3.06 and 1 at 3.29 Å), 4 Ir at 3.17 Å and 6 La (2 at 3.77 and 4 at 3.97 Å)", "Ir": "2 Zn at 2.67 Å (116° apart) and 7 La (2 at 2.99, 4 at 3.17 and 1 at 3.39 Å)", "Zn": "2 Ir at 2.67 Å (116° apart) and 7 La (2 at 3.06, 4 at 3.14 and 1 at 3.29 Å)"}, "lowest_mixture_of_other_formulas": [{"formula": "La5Ir3", "space_group": "P4/ncc", "share_of_atoms": 0.571, "formation_energy_eV_per_atom": -0.729, "structure_is_from": "the Materials Project"}, {"formula": "LaZn2", "space_group": "Imma", "share_of_atoms": 0.321, "formation_energy_eV_per_atom": -0.4, "structure_is_from": "the Materials Project"}, {"formula": "LaIrZn", "space_group": "Pnma", "share_of_atoms": 0.107, "formation_energy_eV_per_atom": -0.681, "structure_is_by_analogy": true}], "energy_above_that_mixture_meV_per_atom": 52}, "notes_on_the_results": {"notes": ["Another structure of this formula, one from Alexandria in space group P2_1/m, lies 37 meV per atom below the crystal. That structure has a formation energy of −0.604 eV per atom and 25.9 Å³ per atom, and is listed with 8 atoms in its primitive cell. On its own mesh of k-points, that structure's gap is zero in r²SCAN.", "No lower state came from starting with parallel or opposed spins."]}, "run_times": {"relaxation_and_ground_state": ["The learned potential PET-MAD, first guess at the structure, which DFT may not use (4 atoms): 8 s on 4 vCPUs (AMD EPYC).", "r²SCAN single point, 9 runs: from 8 s (4 atoms, 320 k-points, light settings) to 46 s (8 atoms, 160 k-points, spin-polarised, light settings) on 4 vCPUs (Intel Xeon), summing to 3.5 min.", "r²SCAN single point, 2 runs (8 atoms, 192 k-points, spin-polarised, light settings): 16 to 30 s each on 16 vCPUs (Intel Xeon).", "r²SCAN relaxation (4 atoms, 420 k-points, 7 steps): 26 s on 4 vCPUs (Intel Xeon).", "r²SCAN relaxation (4 atoms, 2,112 k-points, 6 steps): 43 s on 16 vCPUs (Intel Xeon).", "r²SCAN single point with band energies (4 atoms, 480 k-points, bands at 351 k-points): 29 s on 4 vCPUs (Intel Xeon).", "r²SCAN single point with density of states (4 atoms, 1,755 k-points): 13 s on 16 vCPUs (Intel Xeon).", "r²SCAN+SOC single point with density of states (4 atoms, 1,755 k-points): 56 s on 16 vCPUs (Intel Xeon).", "Together these used 60 vCPU-minutes."]}}